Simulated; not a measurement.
{"formula": "GaAl2N3", "space_group": "Cm", "property": "point defect", "of": {"defect": "Ga on Al's site", "site": ["Al", "2a", 0.3866, 0, 0.2773]}, "method": {"name": "DD-RSH-CAM supercell at one k-point, with the atoms held where r²SCAN left them after a search in PBEsol, and corrected for its size", "program": "VASP 6.6.1, with our DFT code for the band gap and the permittivities, and pydefect 0.10.1 for the correction", "known_error": "This sort of defect wasn't checked systematically, but donors' levels deeper than 0.1 eV were 0.4 eV from measured ones on average, and anion vacancies' 0.2 eV."}, "notes": ["An electron that might trap itself beside it wasn't sought. Only the nearest neighbours are listed, so longer bonds may be left out.", "The remaining notes are on the crystal's structure and ground state.", "The gap in r²SCAN is typically 20 to 30% too narrow, by our tests."], "structure": {"cell": {"a": 11.475, "b": 3.131, "c": 7.414, "beta": 104.81}, "sites": [["Ga", "2a", 0, 0, 0], ["Ga", "2a", 0.3325, 0, 0.6641], ["Al", "2a", 0.0556, 0, 0.6086], ["Al", "2a", 0.3866, 0, 0.2773], ["Al", "2a", 0.6655, 0, 0.3325], ["Al", "2a", 0.7208, 0, 0.945], ["N", "2a", 0.1281, 0, 0.8691], ["N", "2a", 0.1785, 0, 0.4785], ["N", "2a", 0.4621, 0, 0.5367], ["N", "2a", 0.5144, 0, 0.1574], ["N", "2a", 0.7913, 0, 0.2067], ["N", "2a", 0.8451, 0, 0.8202]], "relaxed_in": "r²SCAN", "starting_structure": "a calculated one from the Materials Project"}, "values": {"host_band_gap_eV": 5.42, "stable_charges": [0], "transition_levels": []}, "ground_state": {"method": "r²SCAN", "program": "our DFT code", "energy_above_hull_meV_per_atom": 6, "magnetic_order": "none"}, "notes_on_the_results": {"notes": ["Charges from +2 to −2 were calculated, in a supercell of 96 atoms whose images lie 9.7 Å apart. There, at one mean-value k-point, away from Γ, VASP relaxed 15 defect structures with PBEsol, and then, with r²SCAN, the best at each charge that the defect held. A relaxation stops, often at its first step in the second functional, once it is predicted to gain under 4 meV more in the first or 8 meV in the second, and that gain is counted. One that runs out of steps may have up to 50 meV left. The size correction (after Kumagai and Oba) uses a static permittivity of 8.3 to 9.5 by axis. Of three sites it is on the one that is lowest at a charge of 0, by 0.03 and 0.07 eV in PBEsol. Its other charges were started only there, and on another site its levels may differ. Of the four sites that Al has, only three were calculated.", "VASP then ran DD-RSH-CAM on one of the defect's structures and on the perfect cell, with the atoms held. Those are the states that were stable in r²SCAN or might become so, and the hybrid hasn't tested any other charge. The valence-band top is the perfect cell's highest level, moved by r²SCAN's step from its k-point to the true top, and the gap of 5.4 eV is DD-RSH-CAM's by our DFT code. DD-RSH-CAM's share of exact exchange falls from 100% at short range to 22% at long range, which is the inverse of the crystal's electronic permittivity, and is half way between at 0.3 Å.", "The defect is neutral at every Fermi level, with no level found in the gap. No positive state was found to be stable in the gap. No negative state was found to be stable in the gap.", "Counting from the valence-band top, the study from r²SCAN's energies, in HSE06's gap of 4.7 eV, has no level in the gap.", "At a charge of 0, it has 4 N at 1.95 Å, where Al had 4 N at 1.90 Å."]}, "run_times": {"this_property": ["Our DFT code, r²SCAN DFPT permittivity and Born charges with their ground state (12 atoms, 81 k-points, further k-points of its own for the field's response): 15 s on 4 vCPUs (AMD EPYC).", "Our DFT code, RPA@r²SCAN dielectric matrix at one q-point with its ground state (12 atoms, 9 k-points, 1,156 empty bands, 150 eV screening cutoff): 21 s on 16 vCPUs (AMD EPYC).", "Our DFT code, DD-RSH-CAM single point (12 atoms, 48 k-points): 32 s on 16 vCPUs (AMD EPYC).", "Our DFT code, r²SCAN single point (12 atoms, 81 k-points): 15 s on 4 vCPUs (AMD EPYC 7R13).", "Our DFT code, HSE06 single point (12 atoms, 48 k-points): 28 s on 16 vCPUs (AMD EPYC).", "Our DFT code, r²SCAN single point with band energies (12 atoms, 162 k-points, bands at 4 k-points): 13 s on 4 vCPUs (AMD EPYC).", "Our DFT code, r²SCAN DFPT Γ-point phonons, permittivity and Born charges with their ground state (12 atoms, 81 k-points, further k-points of its own for the field's response): 54 s on 4 vCPUs (Intel Xeon 6975P-C).", "pydefect, finite-size charge corrections, 13 runs: 2 to 4 s each on 4 vCPUs (AMD EPYC), summing to 35 s.", "Its runs, timed or not, include those on the perfect crystal, and the semilocal search for the defect's structures."]}}